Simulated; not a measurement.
{"material": "amorphous Fe₇₃B₂₂Mo₅", "nominal_atomic_percent": {"B": 22.0, "Fe": 73.0, "Mo": 5.0}, "how_its_cells_were_made": "The learned potential PET-OMat-S 1.0 cooled 4 melts of about 100 atoms (starting temperature 2400 to 2600 K) at 66 to 72 K/ps, with its pressure corrected to DFT's, to 45% of their starting temperature, and then to 300 K in a few ps. VASP, in r²SCAN at one k-point, with collinear spin from a ferromagnetic start, then relaxed each glass's atoms and volume at 0 K. So fast a quench leaves more disorder than a real glass has, and the composition may really crystallise or unmix.", "cell": "Number 3 of 4. One cell's values scatter about the glass's.", "atoms_in_the_cell": {"B": 22, "Fe": 73, "Mo": 5}, "structure": {"method": "A learned potential's quench, relaxed in r²SCAN by VASP.", "cubic_cell_side_angstrom": 10.207, "positions_angstrom": {"B": [[6.41, 7.61, 3.05], [6.12, 5.75, 0.81], [9.03, 0.96, 0.43], [3.6, 6.21, 2.73], [6.38, 0.04, 9.52], [2.3, 9.75, 9.43], [7.06, 0.8, 2.87], [0.35, 0.59, 7.04], [10.05, 4.37, 1.47], [9.3, 7.28, 8.8], [1.22, 2.74, 9.32], [5.68, 5.85, 6.78], [4.89, 8.14, 5.14], [2.79, 0.85, 1.89], [10.06, 1.31, 5.54], [4.76, 2.41, 4.2], [9.5, 5.9, 2.43], [3.45, 3.41, 7.41], [10.19, 9.41, 3.28], [8.03, 8.87, 5.76], [1.9, 3.53, 3.7], [3.09, 5.78, 9.4]], "Fe": [[5.85, 3.78, 0.3], [5.78, 5.63, 2.83], [9.32, 8.95, 7.58], [4.93, 7.85, 7.07], [8.64, 9.86, 1.98], [2.02, 5.38, 4.83], [10.09, 4.08, 3.53], [7.57, 5.99, 9.55], [4.83, 7.36, 1.15], [6.4, 9.2, 1.67], [3.85, 4.14, 3.18], [1.51, 5.39, 2.42], [8.89, 2.31, 2.23], [3.9, 10.04, 7.86], [7.73, 7.03, 1.59], [1.14, 2.89, 5.5], [5.27, 1.85, 8.96], [3.4, 3.59, 5.45], [1.36, 4.71, 10.09], [8.42, 0.61, 6.49], [9.94, 4.86, 5.77], [3.36, 7.91, 9.08], [8.54, 2.87, 4.95], [4.33, 6.13, 4.83], [8.07, 5.35, 4.01], [1.27, 6.61, 8.67], [7.59, 3.59, 8.98], [6.42, 2.98, 2.87], [2.25, 6.85, 0.85], [3.94, 5.06, 0.98], [0.2, 7.91, 1.84], [6.9, 1.49, 0.83], [7.31, 7.37, 7.63], [0.69, 0.27, 1.28], [6.98, 2.41, 6.93], [2.73, 1.35, 10.04], [9.49, 5.31, 8.13], [5.22, 5.93, 9.06], [4.53, 10.16, 0.27], [4.28, 2.38, 1.42], [8.63, 0.36, 4.2], [4.35, 10.07, 5.22], [1.47, 4.22, 7.57], [3.36, 3.6, 9.4], [7.91, 4.52, 1.48], [0.95, 6.89, 6.46], [4.6, 1.83, 6.45], [2.83, 8.17, 5.68], [7.61, 4.83, 6.67], [4.88, 0.54, 2.81], [1.57, 9.2, 7.57], [0.11, 9.24, 5.4], [8.88, 6.98, 5.91], [6.33, 10.04, 7.25], [6.46, 9.3, 4.3], [2.95, 1.76, 3.76], [4.32, 8.11, 3.27], [5.88, 4.07, 5.09], [9.76, 6.18, 0.35], [9.53, 2.96, 10.19], [6.43, 1.41, 4.84], [2.23, 1.77, 7.73], [8.46, 8.06, 3.72], [0.56, 1.38, 3.6], [7.97, 1.17, 8.83], [5.81, 8.29, 9.37], [0.71, 8.52, 9.8], [5.38, 3.95, 7.66], [2.77, 9.03, 1.2], [0.4, 7.02, 4.08], [0.31, 0.74, 9.12], [6.57, 6.91, 5.17], [2.1, 0.58, 5.7]], "Mo": [[1.6, 2.89, 1.57], [2.19, 9.49, 3.49], [8.26, 9.04, 9.86], [3.4, 5.73, 7.19], [9.67, 2.72, 7.47]]}}, "density": {"method": "The volume that VASP's r²SCAN gave after the learned potential's quench.", "known_error": "Against 31 measured amorphous metals it was 3% high on average, and its root-mean-square error in a change was 9%.", "g_per_cm3": 7.49}}